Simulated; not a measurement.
{"formula": "MgAuZn2", "space_group": "I-4m2", "property": "relaxed structure and formation energy", "method": {"name": "r²SCAN", "program": "our DFT code", "known_error": "On alloys and other crystals with few anions or none in our tests, it missed measured formation enthalpies by 0.05 eV per atom and volumes by 1.5% on average. Its competing phases and elements may have used any of our builds. Put on one zero, their energies agreed within 0.13 meV per atom in nine of ten, but about one magnetic run in fifty ended in another state."}, "notes": ["A learned potential took the relaxation's first steps, and DFT finished it. No distortion of lower symmetry was looked for, except any that an order of spins or orbitals brings, so the crystal may be unstable against one.", "The values with spin–orbit coupling rest on a further run, with no atom moved. All the others leave it out. In our tests on six compounds, our DFT code and VASP differed by 0.01 eV per atom on average in the coupling's effect on the formation energy.", "The hull is built from a list of measured and predicted phases of these elements, in the same method. Most of those were relaxed by a learned potential and then loosely by DFT, which in a few left the potential's cell as it was.", "In our tests the cohesive energies of 22 transition metals missed by 0.4 eV per atom on average, and a compound carries its elements' errors in proportion.", "The states at the Fermi level are averaged over about 0.1 eV.", "A label such as Zn1 counts that element's sites, in the structure's order.", "The formation energy is relative to hcp Mg, fcc Au and hcp Zn.", "Our list of phases has no other structure of this formula, so none was compared."], "structure": {"cell": {"a": 4.091, "c": 7.595}, "sites": [["Mg", "2a", 0, 0, 0], ["Au", "2c", 0, 0.5, 0.25], ["Zn", "2b", 0, 0, 0.5], ["Zn", "2d", 0, 0.5, 0.75]], "relaxed_in": "r²SCAN", "before_relaxation": {"source": "a calculated one from the Alexandria database", "space_group": "I-4m2", "cell": {"a": 4.159, "c": 7.652}, "sites": [["Mg", "2a", 0, 0, 0], ["Au", "2c", 0, 0.5, 0.25], ["Zn", "2b", 0, 0, 0.5], ["Zn", "2d", 0, 0.5, 0.75]]}}, "values": {"formation_energy_eV_per_atom": -0.256, "energy_above_hull_meV_per_atom": 60, "cohesive_energy_eV_per_atom": 2.28, "band_gap_eV": 0.0, "states_at_fermi_level_per_eV_per_atom": 0.22, "unenhanced_sommerfeld_coefficient_mJ_per_K2_per_mol_of_atoms": 0.52, "density_g_per_cm3": 9.2, "volume_Å3_per_atom": 15.89, "magnetic_order": "none", "formation_energy_with_spin_orbit_eV_per_atom": -0.268, "band_gap_with_spin_orbit_eV": 0.0, "states_at_fermi_level_with_spin_orbit_per_eV_per_atom": 0.22, "dimensions_of_bonding": 3, "is_polar": false, "nearest_neighbours_Å": {"Au–Zn": 2.79, "Mg–Au": 2.79, "Mg–Zn": 2.79}, "neighbours": {"Mg": "4 Au at 2.79 Å and 8 Zn (4 at 2.79 and 4 at 2.89 Å) [cuboctahedron]", "Au": "4 Mg at 2.79 Å and 8 Zn (4 at 2.79 and 4 at 2.89 Å) [cuboctahedron]", "Zn1": "4 Au at 2.79 Å, 4 Zn at 2.79 Å and 4 Mg at 2.89 Å [cuboctahedron]", "Zn2": "4 Mg at 2.79 Å, 4 Zn at 2.79 Å and 4 Au at 2.89 Å [cuboctahedron]"}, "lowest_mixture_of_other_formulas": [{"formula": "MgAuZn", "space_group": "Cmcm", "share_of_atoms": 0.75, "formation_energy_eV_per_atom": -0.421, "structure_is_from": "Alexandria"}, {"formula": "Zn", "share_of_atoms": 0.25}], "energy_above_that_mixture_meV_per_atom": 60}, "notes_on_the_results": {"notes": ["No lower state came from starting with parallel spins."]}, "run_times": {"relaxation_and_ground_state": ["The learned potential PET-MAD, first guess at the structure, which DFT may not use (4 atoms): 10 s on 4 vCPUs (AMD EPYC).", "Our DFT code, r²SCAN single point, 4 runs (4 atoms): from 7 s (128 k-points, spin-polarised) to 8 s (600 k-points, spin-polarised, light settings) on 4 vCPUs (Intel Xeon), summing to 30 s.", "Our DFT code, r²SCAN relaxation (4 atoms, 600 k-points, 6 steps): 7 s on 4 vCPUs (AMD EPYC).", "Our DFT code, r²SCAN relaxation (4 atoms, 3,456 k-points, 4 steps): 17 s on 16 vCPUs (Intel Xeon).", "Our DFT code, r²SCAN single point with band energies (4 atoms, 800 k-points, bands at 301 k-points): 17 s on 4 vCPUs (Intel Xeon).", "Our DFT code, r²SCAN single point with density of states (4 atoms, 14×14×14 k-mesh): 22 s on 4 vCPUs (Intel Xeon).", "Our DFT code, r²SCAN+SOC single point with density of states (4 atoms, 14×14×14 k-mesh): 28 s on 16 vCPUs (Intel Xeon).", "Together these used 18 vCPU-minutes."]}}